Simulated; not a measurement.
{"material": "amorphous Zn₆₆Zr₂₆Sn₈ oxide", "family": "amorphous oxide semiconductors", "design": {"base": "Zn", "second": "Sn", "second_percent": 8, "third": "Zr", "third_percent": 26, "fourth": null, "fourth_percent": 0}, "nominal_atomic_percent": {"O": 57.26, "Sn": 3.42, "Zn": 28.21, "Zr": 11.11}, "method": "One cell of this glass, which learned potentials quenched from the melt and DFT then relaxed. One cell's values scatter about the glass's. Springs kept the hot anions from pairing. So fast a quench leaves more disorder than a real glass has, and the composition may really crystallise or unmix. VASP then calculated the cells in r²SCAN+rVV10 at one k-point, without spin. A cell counts as relaxed if no force is over 0.15 eV/Å. A learned potential proposes how the ions follow a strain or a field, and directions in which it slides are pinned. That can leave one cell's modulus a fifth too high. The moduli are Voigt's averages, an upper bound. Neighbours are counted within 1.32 times the cation's usual distance to its three nearest anions, and their means are over the cations. The mean bond length averages each kind of bond's median. The formation energy is from the elements' crystals and molecules, whose runs had their own cutoff and k-meshes, with no correction. The electrons' responses are plain r²SCAN's. ε∞ is from our DFT code, by perturbation theory on a 3×3×3 mesh, with the cells as VASP had relaxed them. The ions' part of κ is VASP's, with Born charges from a finite field at one k-point. The spectrum is VASP's, of independent electrons on a 3×3×3 mesh, with the empty bands raised by HSE06's shift. Tauc's line is fitted where α is 30,000 to 200,000 per cm, and no gap is given where it ends well below the cells' lowest transitions. The index is at 633 nm, from our DFT code's ε∞, with that spectrum's dispersion.", "check_against_measurements": {"summary": "Against measurements on dense films and bulk glasses of oxides and oxynitrides, this method's mean error, and its root-mean-square error in a change, were: density 1% low and 5% (45 cases); Young's modulus 18% low and 21% (29 cases); index 1% high and 3% (34 cases); dielectric constant κ 3% low and 37% (76 cases); Tauc gap 13% low and 23% (31 cases, and 1 with no value). Over amorphous materials of all sorts, they were 1% high and 2% for 50 bond lengths, and 1% high and 13% for 53 coordination numbers. No formation energy or thermal conductivity was compared. Those cases had ε∞ from VASP's finite field at one k-point, so the index and κ with our DFT code's ε∞ haven't been compared with measurements.", "properties": {"density": {"bar": "met", "least_change_taken_as_resolved": "12%"}, "Young's modulus": {"bar": "missed, with an error in a change of 21% (23% among films), against a bar of 11% and 64% for predicting no change", "least_change_taken_as_resolved": "26%"}, "refractive index": {"bar": "missed, with an error in a change of 4.1% among films, against a bar of 3.5% and 19% for predicting no change", "least_change_taken_as_resolved": "7%"}, "dielectric constant κ": {"bar": "missed, with an error in a change of 37% (45% among films), against a bar of 15% and 90% for predicting no change", "least_change_taken_as_resolved": "57%"}, "mean bond length": {"bar": "missed, with an error in a change of 2.7% among films, against a bar of 2% and 22% for predicting no change", "least_change_taken_as_resolved": "4%"}, "mean coordination number": {"bar": "missed, with an error in a change of 13% (15% among films), against a bar of 10% and 69% for predicting no change", "least_change_taken_as_resolved": "17%"}}}, "atoms_in_the_cell": {"O": 56, "Sn": 3, "Zn": 28, "Zr": 11}, "density_g_per_cm3": 5.484, "youngs_modulus_gpa": 100.86, "mean_coordination": 4.881, "mean_bond_length_angstrom": 2.039, "formation_energy_ev_per_atom": -2.251, "static_dielectric_constant": 13.977, "refractive_index": 2.069, "bulk_modulus_gpa": 103.465, "shear_modulus_gpa": 37.704, "electronic_dielectric_constant": 4.129, "hse06_gap_between_levels_at_gamma_ev": 3.563, "failures": [], "structure_from_the_learned_potential": {"cubic_cell_side_angstrom": 10.752, "positions_angstrom": {"O": [[9.596, 5.152, 10.284], [6.772, 7.127, 5.802], [2.236, 9.412, 6.7], [5.661, 7.536, 9.503], [0.581, 8.793, 9.067], [5.324, 1.513, 6.814], [2.811, 3.024, 3.888], [4.298, 4.283, 1.862], [3.237, 8.95, 9.526], [6.916, 5.447, 8.141], [7.227, 4.397, 0.38], [3.573, 1.528, 9.745], [4.18, 4.523, 9.608], [1.973, 0.188, 4.556], [1.544, 6.241, 9.277], [1.038, 4.154, 5.548], [0.814, 0.859, 9.924], [0.815, 1.902, 2.703], [9.788, 9.043, 6.097], [1.096, 6.621, 6.655], [5.101, 9.439, 6.636], [0.486, 7.877, 3.847], [5.685, 2.107, 1.122], [7.699, 0.654, 6.181], [2.763, 1.636, 6.667], [9.137, 7.371, 8.543], [10.744, 1.379, 6.692], [9.229, 2.299, 0.95], [9.298, 6.07, 5.422], [3.335, 6.905, 1.04], [3.912, 4.358, 7.028], [9.364, 10.468, 1.242], [5.461, 9.442, 1.316], [3.724, 6.009, 4.795], [7.626, 3.431, 6.197], [10.414, 7.262, 1.15], [1.313, 9.415, 1.524], [7.596, 1.894, 3.292], [8.603, 2.168, 9.046], [8.606, 10.426, 8.938], [1.786, 3.319, 8.539], [9.719, 4.367, 7.889], [6.156, 2.805, 8.897], [10.034, 10.459, 3.79], [3.917, 7.125, 7.317], [5.525, 3.474, 4.261], [3.928, 9.095, 4.369], [9.931, 2.341, 4.614], [10.26, 4.744, 3.034], [5.031, 0.849, 4.216], [1.896, 5.739, 2.896], [1.483, 3.989, 0.496], [5.483, 7.117, 3.263], [3.532, 0.755, 1.851], [5.863, 10.69, 9.311], [8.275, 8.237, 3.177]], "Sn": [[6.63, 2.024, 5.119], [3.939, 5.986, 2.79], [2.141, 7.87, 8.023]], "Zn": [[9.719, 9.186, 8.002], [9.494, 0.194, 5.7], [1.683, 9.821, 10.374], [9.761, 5.302, 1.363], [4.491, 8.192, 0.173], [2.751, 5.382, 10.59], [7.362, 7.256, 8.926], [0.942, 9.181, 5.258], [5.372, 3.873, 0.159], [0.396, 4.363, 9.409], [6.613, 8.334, 2.362], [9.997, 6.195, 7.261], [4.943, 5.823, 8.355], [10.532, 7.119, 9.964], [9.559, 3.071, 6.451], [8.473, 7.891, 5.139], [1.323, 3.832, 2.415], [7.434, 2.87, 1.558], [1.3, 1.446, 8.047], [1.558, 7.434, 1.834], [7.415, 5.32, 6.098], [4.918, 0.568, 0.14], [1.826, 0.19, 2.589], [2.117, 2.38, 10.538], [1.984, 4.842, 7.182], [3.919, 4.116, 5.169], [5.001, 9.14, 8.508], [4.504, 10.068, 2.862]], "Zr": [[9.57, 0.826, 10.296], [0.389, 5.825, 4.513], [4.852, 7.645, 5.467], [7.988, 4.12, 9.247], [3.782, 10.732, 5.821], [9.995, 8.913, 2.416], [4.473, 2.394, 2.792], [1.206, 2.098, 4.97], [9.549, 1.44, 2.834], [7.033, 1.028, 8.167], [4.161, 2.701, 8.17]]}}, "structure_relaxed_by_dft": {"cubic_cell_side_angstrom": 10.735, "positions_angstrom": {"O": [[9.576, 5.148, 10.264], [6.758, 7.125, 5.817], [2.242, 9.412, 6.692], [5.644, 7.509, 9.502], [0.577, 8.787, 9.055], [5.309, 1.503, 6.794], [2.8, 3.024, 3.867], [4.298, 4.282, 1.856], [3.232, 8.94, 9.516], [6.902, 5.433, 8.116], [7.229, 4.416, 0.375], [3.562, 1.509, 9.717], [4.166, 4.508, 9.593], [1.99, 0.187, 4.539], [1.546, 6.239, 9.265], [1.033, 4.145, 5.544], [0.814, 0.864, 9.919], [0.812, 1.896, 2.691], [9.782, 9.021, 6.084], [1.089, 6.621, 6.641], [5.1, 9.422, 6.631], [0.491, 7.863, 3.832], [5.684, 2.119, 1.112], [7.681, 0.626, 6.165], [2.757, 1.645, 6.64], [9.116, 7.373, 8.531], [0.001, 1.36, 6.686], [9.211, 2.302, 0.943], [9.273, 6.057, 5.404], [3.322, 6.901, 1.051], [3.903, 4.356, 7.023], [9.338, 10.454, 1.243], [5.462, 9.436, 1.306], [3.703, 5.999, 4.799], [7.617, 3.409, 6.198], [10.374, 7.248, 1.158], [1.298, 9.398, 1.514], [7.591, 1.896, 3.29], [8.603, 2.163, 9.017], [8.581, 10.403, 8.929], [1.783, 3.312, 8.526], [9.707, 4.366, 7.872], [6.148, 2.8, 8.877], [10.045, 10.441, 3.79], [3.904, 7.115, 7.312], [5.519, 3.47, 4.252], [3.935, 9.074, 4.359], [9.922, 2.319, 4.614], [10.231, 4.726, 3.037], [5.036, 0.848, 4.2], [1.883, 5.728, 2.893], [1.478, 3.986, 0.495], [5.487, 7.078, 3.26], [3.536, 0.755, 1.839], [5.857, 10.674, 9.296], [8.249, 8.239, 3.19]], "Sn": [[6.624, 2.015, 5.111], [3.92, 5.975, 2.795], [2.133, 7.866, 8.012]], "Zn": [[9.708, 9.184, 7.986], [9.482, 0.19, 5.689], [1.684, 9.816, 10.357], [9.703, 5.294, 1.37], [4.476, 8.178, 0.183], [2.746, 5.377, 10.578], [7.342, 7.235, 8.911], [0.949, 9.184, 5.236], [5.376, 3.891, 0.158], [0.397, 4.356, 9.399], [6.596, 8.306, 2.35], [9.973, 6.199, 7.248], [4.932, 5.806, 8.333], [10.505, 7.106, 9.954], [9.558, 3.061, 6.44], [8.45, 7.89, 5.147], [1.29, 3.824, 2.408], [7.428, 2.885, 1.562], [1.314, 1.427, 8.037], [1.545, 7.423, 1.841], [7.412, 5.305, 6.081], [4.919, 0.566, 0.144], [1.83, 0.186, 2.572], [2.111, 2.373, 10.521], [1.979, 4.845, 7.179], [3.912, 4.099, 5.166], [4.992, 9.124, 8.504], [4.514, 10.058, 2.86]], "Zr": [[9.554, 0.82, 10.277], [0.388, 5.819, 4.505], [4.842, 7.623, 5.467], [7.985, 4.111, 9.216], [3.789, 10.717, 5.815], [9.966, 8.898, 2.412], [4.464, 2.398, 2.781], [1.214, 2.091, 4.968], [9.535, 1.433, 2.819], [7.03, 1.017, 8.144], [4.155, 2.7, 8.162]]}}, "run_times": ["r²SCAN response to a field in our DFT code, 4 runs (98 to 101 atoms): 26 to 32 s each on one H100."]}